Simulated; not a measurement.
{"formula": "Ba4PSe2Br", "space_group": "P2/m", "property": "band gap", "method": {"name": "HSE06, without phonons or spin–orbit coupling, but for the values that name the coupling", "program": "dft", "known_error": "In our tests on 150 semiconductors to which it gave 1 to 4 eV, HSE06 missed the measured gap by 0.3 eV on average, and was up to about 1 eV too narrow in ionic ones."}, "structure": {"cell": {"a": 8.063, "b": 4.685, "c": 8.098, "beta": 108.9}, "sites": [["Ba", "2m", 0.2561, 0, 0.7699], ["Ba", "2n", 0.2448, 0.5, 0.2362], ["P", "1a", 0, 0, 0], ["Se", "1e", 0.5, 0.5, 0], ["Se", "1g", 0.5, 0, 0.5], ["Br", "1f", 0, 0.5, 0.5]], "relaxed_in": "r²SCAN+rVV10", "starting_structure": "a calculated one from the Alexandria database"}, "values": {"band_gap_eV": 1.18, "gap_type": "direct", "valence_top_at": "Γ", "conduction_bottom_at": "Γ", "least_direct_gap_eV": 1.18, "band_gap_with_spin_orbit_eV": 1.16}, "ground_state": {"method": "r²SCAN+rVV10", "program": "dft", "energy_above_hull_meV_per_atom": 35, "band_gap_eV": 0.74, "magnetic_order": "none"}, "notes_on_the_results": {"notes": ["The gap with spin–orbit coupling is HSE06's, less the 0.02 eV that the coupling takes from the gap in r²SCAN on this structure."]}, "run_times": {"this_property": ["HSE06 single point with band energies (8 atoms, 54 k-points, bands at 6 k-points): 28 s on 16 vCPUs (Intel Xeon).", "r²SCAN single point, 2 runs (8 atoms): 11 s (32 k-points) and 26 s (128 k-points) on 4 vCPUs (Intel Xeon).", "r²SCAN single point with band energies (8 atoms, 80 k-points, bands at 137 k-points): 13 s on 16 vCPUs (Intel Xeon).", "r²SCAN single point with band energies (8 atoms, 80 k-points, bands at 5 k-points): 17 s on 4 vCPUs (Intel Xeon).", "r²SCAN+SOC single point with band energies (8 atoms, 54 k-points, with a search for the band edges over many further k-points): 17 s on 16 vCPUs (Intel Xeon).", "Together these used 19 vCPU-minutes.", "Of these, the runs added for a study of the band edges with spin–orbit coupling (methods run: r²SCAN, r²SCAN+SOC) used 12 vCPU-minutes.", "A calculation may also rest on runs that weren't added for it."]}}